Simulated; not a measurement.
{"step": "Co(CH3N(CH3)CH2CHN(CH3)CH3)Cl2* → CoCl2* + CH3N(CH3)CH2CHN(CH3)CH3*", "face": "Co(0001)", "about": "Part of a network of reactions for the thermal atomic layer deposition of Co on itself. The slab was cut from the crystal at rev-vdW-DF2's lattice (a = 2.478, c = 4.003 Å), and is 6.0 Å thick, with its lowest 50% of atoms held. It's a magnet in rev-vdW-DF2, with up to 1.7 μB on an atom, and the learned potentials that proposed its structures take no spin. In rev-vdW-DF2's tests of this slab with Cl, CO and an adatom, a finer k-mesh than the energies' moved an energy of adsorption by up to 0.02 eV (1.2%), a wider cell (where the site was the same) by 0.01 eV (0.7%), and more held layers by 0.02 eV (0.9%), where the percentages are of those energies' mean size. r²SCAN+rVV10 makes the clean slab a stronger magnet than rev-vdW-DF2 does (1.80 μB an atom against 1.67), and can stand apart on it: counted from CH₄ and H₂, it puts a C atom 0.67 eV higher, against at most 0.13 on the pure metals without spin.", "method": "Plane-wave PAW DFT in our DFT code. rev-vdW-DF2 made the structures and vibrations, from starts that learned potentials proposed, and r²SCAN+rVV10, optB88-vdW and RPBE are single points on those structures. optB88-vdW is close kin to rev-vdW-DF2, so their agreement shows little, and RPBE has no dispersion, so it binds large fragments too weakly. A star marks what is adsorbed. Each fragment is alone in its cell on a clean face, where a film that grows is crowded and rough. Energies are electronic, with no zero-point energy unless they say so. The slab is Co100, with its lowest 50 atoms held, in a cell of 1.33 nm² by 25 Å, with a dipole correction. Its k-mesh is 2×2 shifted for structures and 2×2 shifted for energies, which are extrapolated from a Gaussian smearing of 0.2 eV. Each energy had a search for lower electronic states. rev-vdW-DF2's also tested for a magnet, and the other methods have spin only where it found one. Wavenumbers are with the slab held still, so by the reduced mass the stretch of a bond to one of its atoms is too low, by up to about half where that atom is much the lighter. Reactants and products are each at their lowest found, and apart, from runs that aren't among those timed here. For a metal complex that any cycle doses, a whole silane, H2, O2, O3 and N2O, that is only among the forms in which it lands from the gas. Atoms count as bonded within 1.22 times the sum of their covalent radii plus 0.1 Å, and hollows of different stacking aren't told apart.", "search": "The learned potential PET-MAD began 64 scans, and refined the lowest, which it also tried at 24 other places. Another learned potential climbed from 32 copies of the lowest tops. A second search began from a low pose of Co(CH3N(CH3)CH2CHN(CH3)CH3)Cl2* that DFT had relaxed. DFT tried 4 of the lowest paths, and a lower one may exist. Moves between sites and conformers are taken to be faster than the step. One calculator jumped between all these structures, which is the likely cause of any warning on its trajectory's energy.", "known_errors": ["Against 15 barriers of small molecules on Ru, Rh, Ir and NiAl, derived from measurements (three are those of functionals that match molecular beams, one of them RPBE), the mean absolute error was 0.41 eV (46% of the mean size) in rev-vdW-DF2, 0.50 (55%) in r²SCAN+rVV10, 0.35 (39%) in optB88-vdW and 0.16 (18%) in RPBE. On average rev-vdW-DF2 put the 7 from the gas 0.56 eV (77%) too low, the 5 splittings on the surface 0.29 eV (31%) too low and the 3 recombinations 0.28 eV (22%) too high. In rev-vdW-DF2, 29 differences between them of over 0.2 eV (0.87 on average) were 58% off, and 86% had the right sign. So rev-vdW-DF2 missed our pass mark (0.2 eV and 25%, with differences under 50% off and 85% right in sign). RPBE met it. Trends between faces are barely tested. No measured case had a halogen, a precursor or a large ligand, or was on Mo or a silicide.", "In all 26 whole reactions that were checked against tabulated enthalpies (of metal halides, carbonyls and RuO₄), all four methods put the way from the gaseous precursor to the film too far uphill, by a mean 1.6 to 1.9 eV a molecule (47% to 57% of the mean size). Their spread doesn't show this error, and how it's shared among the steps is unknown.", "A random 162 steps were searched again on PET-MAD alone, about three times as hard and from another seed. In rev-vdW-DF2 its top was over 0.1 eV lower (about 14% of a typical barrier) in 24, and that much higher in 11. Only 10 of the lower ones were converged saddles that lead to the products, and those were at most 0.5 eV lower.", "As a test of the program alone, VASP made r²SCAN+rVV10 single points on the same structures for 1099 steps of smaller fragments without spin. Its barriers differed from our DFT code's by a mean 0.004 eV (0.6% of their mean size), and by at most 0.03."], "outcome": "The top is a saddle that was converged on DFT's forces, with a negative curvature along its mode. DFT relaxations from its two sides gave the structures before and after it. Those could stop at 0.05 eV/Å, so either may be a shelf and no true minimum.", "top_above_the_reactants_eV": {"rev-vdW-DF2": 0.35, "r²SCAN+rVV10": 0.52, "optB88-vdW": 0.36, "RPBE": 0.32, "range": "0.20 eV, 52% of their mean size (0.17 eV without RPBE)"}, "reaction_energy_eV": {"rev-vdW-DF2": -0.16, "r²SCAN+rVV10": 0.01, "optB88-vdW": -0.09, "RPBE": -0.12, "range": "0.17 eV, of values near zero (0.17 eV without RPBE)", "signs": "too near zero to tell"}, "rates": {"about": "By transition-state theory, at kT/h over the highest in free energy of the top and the two sides, with no tunnelling, diffusion or count of equivalent paths. Where two fragments meet, a constant is per site, and is to be multiplied by both coverages. The adsorbate's atoms vibrate harmonically on a rigid slab, with imaginary modes and those under 50 cm⁻¹ raised to that, which understates the entropy of what is loosely bound.", "°C": [200, 300, 400], "forward": {"rev-vdW-DF2_zero_point_change_to_the_top_eV": -0.05, "rev-vdW-DF2_prefactor_over_the_top_at_300_°C_per_s": "4.6e+12", "log10_rate_constant_per_s": {"rev-vdW-DF2": [9.5, 10.1, 10.5], "r²SCAN+rVV10": [7.7, 8.6, 9.2], "optB88-vdW": [9.3, 9.9, 10.3], "RPBE": [9.7, 10.3, 10.6], "range": [2.0, 1.7, 1.4], "range_without_RPBE": [1.8, 1.5, 1.3]}}, "backward": {"rev-vdW-DF2_zero_point_change_to_the_top_eV": -0.01, "rev-vdW-DF2_prefactor_over_the_top_at_300_°C_per_s": "2.9e+12", "log10_rate_constant_per_s": {"rev-vdW-DF2": [7.1, 8.0, 8.7], "r²SCAN+rVV10": [7.2, 8.1, 8.8], "optB88-vdW": [7.7, 8.5, 9.1], "RPBE": [7.8, 8.6, 9.2], "range": [0.7, 0.6, 0.5], "range_without_RPBE": [0.6, 0.5, 0.4]}}}, "in_rev-vdW-DF2": {"apart": {"Co(CH3N(CH3)CH2CHN(CH3)CH3)Cl2*": "Co to 3 Co; N to 1 Co; C to 1 Co; Cl to 2 Co; Cl to 1 Co", "CoCl2*": "Co to 4 Co; Cl to 1 Co (×2)", "CH3N(CH3)CH2CHN(CH3)CH3*": "N to 1 Co (×2); C to 2 Co; H to 1 Co"}, "along_the_path": {"before": {"eV_against_the_top_on_the_structures_mesh": -0.34, "parting_Co1–N16_Å": 2.17, "bonded": "Co to 3 Co; N to 1 Co; C to 1 Co; Cl to 2 Co; Cl to 1 Co"}, "top": {"eV_against_the_top_on_the_structures_mesh": 0.0, "parting_Co1–N16_Å": 3.18, "bonded": "Co to 4 Co; N to 1 Co; C to 1 Co; Cl to 1 Co (×2)"}, "after": {"eV_against_the_top_on_the_structures_mesh": -0.57, "parting_Co1–N16_Å": 4.08, "bonded": "Co to 4 Co; N to 1 Co (×2); C to 2 Co; H to 1 Co; Cl to 1 Co (×2)"}}, "at_the_top": {"bonds_to_the_slab_Å": {"Co1–Co(s)": [2.25, 2.27, 2.7, 2.75], "N6–Co(s)": [2.05], "C11–Co(s)": [2.08], "Cl25–Co(s)": [2.36], "Cl26–Co(s)": [2.34]}, "own_bonds_Å": {"C2–N6": 1.48, "N6–C7": 1.48, "N6–C11": 1.5, "C11–C13": 1.54, "C13–N16": 1.45, "N16–C17": 1.46, "N16–C21": 1.46, "Co1–Cl25": 2.22, "Co1–Cl26": 2.2}, "bader_charge_e": -0.8, "bader_charges_e": {"Co1": 0.48, "C2": 0.29, "N6": -0.93, "C7": 0.28, "C11": 0.04, "C13": 0.34, "N16": -0.95, "C17": 0.31, "C21": 0.32, "Cl25": -0.55, "Cl26": -0.54}, "work_function_eV": {"clean": 5.22, "with_it": 4.22}, "d_band_centre_of_the_bonded_atoms_when_clean_eV": -1.39, "moment_of_the_cell_μB": {"clean": 165.6, "with_it": 166.56}, "largest_move_of_a_slab_atom_Å": 0.16, "wavenumbers_cm-1": "42i 47 61 70 84 91 111 123 133 153 154 169 192 196 206 226 242 261 282 295 301 309 327 357 400 434 436 478 502 548 776 854 914 921 969 986 1018 1048 1066 1078 1087 1123 1138 1150 1195 1238 1245 1256 1284 1357 1373 1385 1397 1405 1408 1416 1420 1425 1428 1436 1439 1448 1456 2611 2717 2810 2829 2885 2890 2899 2950 2954 2979 2995 3000 3002 3006 3032", "structure_Å": "Co1 0.00 0.00 1.80; C2 2.80 4.59 2.78; H3 2.61 4.45 3.86; H4 3.70 5.20 2.65; H5 2.98 3.60 2.32; N6 1.67 5.27 2.11; C7 1.39 6.52 2.85; H8 2.28 7.15 2.85; H9 1.10 6.30 3.90; H10 0.56 7.07 2.37; C11 0.45 4.41 1.91; H12 -0.40 5.15 1.93; C13 0.24 3.49 3.13; H14 0.27 4.15 4.04; H15 1.08 2.80 3.21; N16 -0.97 2.69 3.18; C17 -2.19 3.50 3.19; H18 -2.23 4.18 4.06; H19 -3.07 2.84 3.22; H20 -2.27 4.11 2.27; C21 -0.95 1.86 4.39; H22 -0.04 1.24 4.40; H23 -1.83 1.20 4.39; H24 -0.97 2.48 5.31; Cl25 2.06 0.56 2.41; Cl26 -1.84 -1.01 2.47; Co(s) -1.85 -1.03 0.13; Co(s) -0.62 1.20 -0.02; Co(s) 0.67 -1.11 -0.04; Co(s) 1.88 1.12 0.13; Co(s) 1.92 5.44 0.09; Co(s) 0.62 3.33 0.15"}}, "notes": ["Whatever has over nine atoms other than H is in a wider cell than the rest. Each energy is taken against its own cell's clean slab."], "run_times": ["a search for a fragment's poses with the learned potential PET-MAD (126 atoms): 2,029 s on 16 vCPUs (Intel Xeon).", "a search for a step's saddles with the learned potential PET-MAD, 2 runs (126 atoms): 5,725 to 7,038 s each on 16 vCPUs (AMD EPYC 9755, Intel Xeon).", "rev-vdW-DF2 search for a saddle and its ends in our DFT code, with the learned potential PET-MAD choosing the steps, 3 runs (126 atoms): 2,786 to 14,924 s each on 16 vCPUs (AMD EPYC, AMD EPYC 9755).", "rev-vdW-DF2 relaxation of a slab in our DFT code (100 atoms): 225 s on 16 vCPUs (AMD EPYC).", "rev-vdW-DF2 single point on a slab in our DFT code, with a search for lower electronic states, 3 runs (100 to 126 atoms): 552 to 798 s each on 16 vCPUs (AMD EPYC 9755, Intel Xeon).", "r²SCAN+rVV10 single point on a slab in our DFT code, with a search for lower electronic states, 2 runs (100 to 126 atoms): 836 to 1,927 s each on 16 vCPUs (AMD EPYC 9755, Intel Xeon).", "optB88-vdW single point on a slab in our DFT code, with a search for lower electronic states, 2 runs (100 to 126 atoms): 289 to 602 s each on 16 vCPUs (AMD EPYC, AMD EPYC 9755).", "RPBE single point on a slab in our DFT code, with a search for lower electronic states, 2 runs (100 to 126 atoms): 297 to 677 s each on 16 vCPUs (AMD EPYC, AMD EPYC 9755).", "searches for saddles and their ends with a learned potential, and not DFT (126 atoms): 30 s on one shared H100.", "rev-vdW-DF2 force constants of an adsorbate by finite differences in our DFT code, 5 runs (126 atoms): 3,739 to 5,827 s each on 16 vCPUs (AMD EPYC 9755)."]}